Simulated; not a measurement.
{"material": "amorphous SiO₂/largely crystalline HfO₂ with an oxide layer of 75% Sc and 25% La", "family": "dipole layers between amorphous silica and largely crystalline hafnia", "design": {"dopant": "La", "codopant": "Sc", "share": 75}, "added_cations_1e14_per_cm2": {"La": 1.81, "Sc": 5.44}, "method": "Learned potentials made this structure. NEP89 quenched the two films, and PET-MAD relaxed them, and then, with every mass set to 25 u, melted the middle of the stack at 5000 K, held it at 3200 K for 4.5 ps, cooled it to 1400 K in 9 ps and then to 100 K, and relaxed it. r²SCAN at 500 eV (PAW, Γ point, dipole correction) then relaxed it for up to 12 steps, towards 0.12 eV/Å. Atoms tagged 0 stayed where the potentials put them, and those tagged 2 moved as one body. The undoped stacks' and crystalline oxides' values were calculated beforehand in the DFT code, with the same PAW files. A threshold shift is the vacuum step of a blank, which is the same stack with a layer of HfO₂, less this stack's.", "check_against_measurements": "This method missed its check: for six elements, differences between mean shifts were 0.32 V off, where 0.25 was allowed and predicting no change gives 0.44. That supports a large change's direction, and not its size. The other quantities are unchecked. Measured with Sc alone, in other stacks: −0.05 V for a whole film of its oxide, with fixed charge taken out (Adachi et al., ECS Transactions 11(4), 157, 2007).", "limits": "There is no silicon channel, gate metal or fixed charge, and the layer was put at the interface by hand. The potentials have no explicit long-range electrostatics. PET-MAD's energies favour large dipoles more than r²SCAN's do, so it probably exaggerates differences between layers. The slab's free faces can set its gap. The melt's height is fixed by an assumed volume for each oxide, which the added thickness mostly repeats.", "note": "This is one small glass. Its step scatters from glass to glass by 0.6 to 1.2 V, depending on the layer, so only the mean of many is a prediction. A state's shares are as the DFT code divides it among the atoms, and another division would give other shares.", "zero_of_the_shifts": "The blank only adds HfO₂ to HfO₂, which should shift nothing, yet its vacuum step lies 0.26 ± 0.05 V from that of the stack with no layer, for an unknown cause. So the zero of these shifts is unsure by about that much, and those from the blank were mostly more negative than the measured ones.", "threshold_shift_of_all_cells_V": {"mean": -0.344, "standard_error": 0.061, "cells": 128, "mean_from_the_stack_with_no_layer": -0.079}, "r2SCAN": {"vacuum_step_hafnia_less_silica_eV": -1.001, "slab_gap_eV": 3.703, "highest_filled_state_shares": {"O": 0.95, "Si": 0.03, "Hf": 0.0, "Sc": 0.01, "La": 0.01}, "lowest_empty_state_shares": {"O": 0.38, "Si": 0.01, "Hf": 0.26, "Sc": 0.11, "La": 0.23}, "threshold_shift_V": -0.416, "largest_force_left_eV_per_angstrom": 0.057, "dopants": {"La": {"effective_coordination_number": 4.87, "oxygen_bond_angstrom": 2.383, "share_of_its_oxygens_on_Si": 0.5, "share_of_its_oxygens_on_Hf": 0.6}, "Sc": {"effective_coordination_number": 5.13, "oxygen_bond_angstrom": 2.096, "share_of_its_oxygens_on_Si": 0.44, "share_of_its_oxygens_on_Hf": 0.59}}, "Si_O_Si_bridges": 42, "oxygens_on_one_Si": 12, "O_O_bonds": 0}, "structure_from_the_learned_potentials": {"cell_angstrom": [10.5, 10.5, 29.0], "elements": "O O O O O O Si O O O O O Si Si O O Si O O Si O O Si Si O O O Si O Si Si O O O O O Si O O O Si O O Si Si Si O Si Si Si Si Si O O Si Si O O O O O Si O O Si O O O O O O O Hf O Hf Hf O Hf Hf Hf O Hf O O O O O O O Hf Hf O Hf Hf O O O O Hf O O O Hf O O O O Hf O O O O O Hf O O O Hf Hf Hf O Hf O O O Hf Hf O O O O O O O O O O Hf Hf O O O Hf O O O O O Sc La O O O O Sc O La Sc Sc O O O Sc Sc", "tags": "11011101000011110100001111110101011001101010001011111001111110011000000121112121222212212121211121221121211211122111211112222122112212222121112211111111111111111111", "positions_angstrom": [[9.685, 1.661, 13.868], [5.429, 0.563, 15.791], [5.738, 10.232, 6.378], [4.579, 5.697, 11.15], [1.71, 5.3, 13.988], [4.524, 0.997, 10.859], [6.43, 6.566, 7.606], [1.217, 5.585, 11.481], [1.25, 0.537, 7.491], [0.655, 1.933, 5.371], [3.642, 8.702, 6.816], [6.142, 5.999, 9.128], [5.622, 1.994, 14.981], [5.11, 6.777, 10.107], [10.051, 1.353, 9.178], [5.708, 9.794, 12.851], [0.728, 7.141, 8.007], [2.279, 1.846, 9.522], [9.621, 7.134, 5.46], [8.644, 1.46, 8.345], [10.139, 5.967, 7.765], [3.02, 0.403, 5.698], [4.984, 4.466, 12.133], [9.392, 0.208, 14.61], [4.546, 7.616, 13.322], [7.311, 7.665, 13.242], [9.725, 7.463, 11.985], [1.836, 4.538, 12.579], [0.461, 9.756, 5.265], [5.841, 8.168, 12.583], [0.999, 1.764, 8.528], [6.047, 3.531, 11.257], [2.16, 6.698, 7.355], [0.743, 7.343, 9.64], [6.986, 1.137, 11.559], [4.944, 6.432, 6.892], [1.363, 0.512, 5.874], [7.699, 2.414, 9.331], [8.727, 9.721, 13.481], [7.773, 0.113, 8.119], [3.404, 0.652, 9.723], [8.379, 9.39, 5.949], [5.759, 4.895, 13.493], [7.14, 9.61, 7.006], [4.124, 10.233, 6.755], [3.674, 7.267, 7.527], [5.106, 1.67, 13.42], [10.28, 2.947, 6.355], [0.698, 7.121, 11.251], [8.948, 8.097, 13.278], [2.001, 9.759, 11.868], [7.35, 2.582, 10.912], [3.389, 3.974, 12.415], [0.056, 8.493, 7.412], [9.87, 8.713, 5.959], [5.522, 0.766, 12.134], [0.397, 10.215, 14.948], [1.682, 8.164, 12.001], [8.707, 3.061, 11.697], [0.829, 3.186, 12.579], [8.571, 0.126, 16.013], [9.252, 5.818, 6.408], [8.962, 2.128, 6.893], [5.85, 7.939, 10.975], [9.713, 3.033, 12.952], [9.746, 4.379, 5.764], [3.961, 7.389, 9.122], [6.796, 8.162, 7.669], [7.65, 5.815, 6.814], [4.055, 0.388, 8.249], [0.745, 3.134, 7.671], [2.637, 9.881, 10.359], [5.155, 6.676, 22.204], [8.645, 1.692, 20.02], [3.954, 9.786, 14.838], [8.61, 5.592, 18.198], [5.154, 2.792, 23.678], [6.958, 8.346, 19.597], [3.404, 4.088, 23.308], [1.685, 0.335, 18.472], [1.655, 2.792, 23.68], [6.906, 9.339, 23.305], [10.405, 0.309, 21.919], [6.904, 2.838, 21.723], [2.481, 8.495, 15.331], [5.157, 8.044, 23.676], [5.154, 10.484, 23.73], [3.237, 1.773, 18.064], [3.402, 2.837, 21.723], [1.644, 5.714, 18.326], [3.405, 9.338, 23.305], [8.764, 9.515, 19.585], [6.902, 4.088, 23.308], [10.398, 3.036, 19.542], [5.21, 6.936, 20.076], [10.426, 1.56, 18.116], [3.405, 0.31, 21.916], [4.68, 3.19, 15.543], [8.652, 6.674, 22.206], [10.408, 8.088, 21.719], [6.951, 1.701, 18.091], [1.652, 9.459, 19.93], [10.405, 9.336, 23.307], [1.655, 1.667, 20.08], [3.406, 5.56, 21.919], [10.476, 4.425, 17.829], [5.119, 1.702, 19.991], [1.654, 6.674, 22.203], [6.929, 9.662, 17.943], [2.83, 0.892, 15.412], [8.488, 5.383, 16.157], [8.655, 8.043, 23.677], [8.654, 10.485, 23.735], [6.878, 3.04, 19.591], [10.243, 6.98, 18.04], [3.398, 4.433, 17.866], [10.405, 2.836, 21.726], [8.587, 0.527, 18.178], [10.406, 8.29, 19.57], [3.373, 3.063, 19.635], [3.392, 9.767, 18.055], [5.156, 1.425, 22.205], [3.406, 8.087, 21.721], [1.654, 5.234, 23.731], [5.154, 5.234, 23.732], [5.13, 5.637, 18.535], [1.654, 1.424, 22.207], [8.656, 2.793, 23.68], [8.685, 4.179, 19.679], [5.056, 4.231, 19.937], [8.651, 5.234, 23.734], [6.903, 5.56, 21.918], [1.619, 6.932, 19.983], [6.908, 8.089, 21.72], [1.654, 8.042, 23.674], [6.907, 0.312, 21.918], [1.655, 10.483, 23.733], [3.465, 8.381, 19.576], [10.404, 4.088, 23.309], [5.103, 8.302, 15.737], [0.308, 9.452, 17.73], [8.617, 6.951, 20.03], [8.656, 1.425, 22.209], [10.402, 5.56, 21.92], [9.575, 7.664, 14.724], [1.437, 6.216, 16.323], [1.637, 4.189, 19.759], [0.837, 0.301, 12.174], [1.451, 1.173, 13.929], [7.226, 8.447, 16.001], [9.318, 4.273, 13.915], [6.751, 4.484, 18.089], [3.034, 10.214, 13.068], [6.868, 7.007, 18.013], [2.946, 2.729, 16.31], [3.488, 6.929, 18.116], [3.544, 6.452, 15.045], [0.193, 4.752, 15.535], [5.198, 0.388, 18.304], [5.214, 9.438, 19.792], [1.215, 3.058, 15.428], [7.128, 2.568, 14.923], [0.635, 8.295, 16.018], [7.425, 4.45, 14.694]]}, "structure_after_r2SCAN": {"cell_angstrom": [10.5, 10.5, 29.0], "elements": "O O O O O O Si O O O O O Si Si O O Si O O Si O O Si Si O O O Si O Si Si O O O O O Si O O O Si O O Si Si Si O Si Si Si Si Si O O Si Si O O O O O Si O O Si O O O O O O O Hf O Hf Hf O Hf Hf Hf O Hf O O O O O O O Hf Hf O Hf Hf O O O O Hf O O O Hf O O O O Hf O O O O O Hf O O O Hf Hf Hf O Hf O O O Hf Hf O O O O O O O O O O Hf Hf O O O Hf O O O O O Sc La O O O O Sc O La Sc Sc O O O Sc Sc", "tags": "11011101000011110100001111110101011001101010001011111001111110011000000121112121222212212121211121221121211211122111211112222122112212222121112211111111111111111111", "positions_angstrom": [[9.655, 1.581, 13.607], [5.408, 0.511, 15.616], [5.738, 10.232, 6.378], [4.543, 5.714, 11.115], [1.725, 5.199, 13.757], [4.509, 0.964, 10.803], [6.43, 6.566, 7.606], [1.235, 5.495, 11.267], [1.25, 0.537, 7.491], [0.655, 1.933, 5.371], [3.642, 8.702, 6.816], [6.142, 5.999, 9.128], [5.657, 1.942, 14.828], [5.105, 6.779, 10.079], [10.044, 1.362, 9.178], [5.769, 9.8, 12.763], [0.728, 7.141, 8.007], [2.265, 1.818, 9.531], [9.621, 7.134, 5.46], [8.644, 1.46, 8.345], [10.139, 5.967, 7.765], [3.02, 0.403, 5.698], [4.944, 4.42, 12.008], [9.383, 0.113, 14.309], [4.509, 7.665, 13.162], [7.283, 7.598, 13.084], [9.697, 7.305, 11.806], [1.836, 4.433, 12.356], [0.461, 9.756, 5.265], [5.834, 8.185, 12.465], [0.999, 1.764, 8.528], [6.021, 3.538, 11.122], [2.16, 6.698, 7.355], [0.772, 7.384, 9.598], [6.988, 1.144, 11.431], [4.944, 6.432, 6.892], [1.363, 0.512, 5.874], [7.652, 2.45, 9.211], [8.762, 9.635, 13.148], [7.773, 0.113, 8.119], [3.379, 0.612, 9.698], [8.379, 9.39, 5.949], [5.677, 4.859, 13.386], [7.14, 9.61, 7.006], [4.124, 10.233, 6.755], [3.674, 7.267, 7.527], [5.105, 1.675, 13.28], [10.28, 2.947, 6.355], [0.709, 7.037, 11.164], [8.925, 8.008, 13.052], [1.995, 9.663, 11.756], [7.314, 2.594, 10.784], [3.376, 3.852, 12.194], [0.056, 8.493, 7.412], [9.87, 8.713, 5.959], [5.542, 0.753, 12.03], [0.375, 10.131, 14.696], [1.658, 8.076, 11.96], [8.687, 3.08, 11.509], [0.814, 3.106, 12.33], [8.526, 0.016, 15.685], [9.252, 5.818, 6.408], [8.962, 2.128, 6.893], [5.862, 7.972, 10.866], [9.713, 2.966, 12.736], [9.746, 4.379, 5.764], [3.961, 7.389, 9.122], [6.796, 8.162, 7.669], [7.65, 5.815, 6.814], [4.055, 0.388, 8.249], [0.745, 3.134, 7.671], [2.65, 9.788, 10.26], [5.129, 6.601, 21.837], [8.63, 1.613, 19.658], [3.919, 9.691, 14.703], [8.59, 5.532, 17.905], [5.128, 2.717, 23.311], [6.932, 8.288, 19.258], [3.378, 4.013, 22.941], [1.674, 0.265, 18.09], [1.629, 2.717, 23.313], [6.88, 9.264, 22.938], [10.379, 0.234, 21.552], [6.878, 2.763, 21.356], [2.447, 8.404, 15.108], [5.131, 7.969, 23.308], [5.128, 10.409, 23.363], [3.247, 1.69, 17.753], [3.377, 2.762, 21.356], [1.628, 5.631, 18.014], [3.379, 9.263, 22.938], [8.747, 9.442, 19.268], [6.876, 4.013, 22.941], [10.379, 2.95, 19.185], [5.179, 6.871, 19.718], [10.412, 1.494, 17.748], [3.379, 0.235, 21.549], [4.728, 3.138, 15.4], [8.627, 6.599, 21.839], [10.382, 8.014, 21.352], [6.952, 1.636, 17.734], [1.649, 9.398, 19.553], [10.379, 9.261, 22.94], [1.628, 1.589, 19.71], [3.38, 5.486, 21.552], [10.449, 4.353, 17.5], [5.11, 1.635, 19.634], [1.628, 6.599, 21.836], [6.928, 9.598, 17.635], [2.779, 0.812, 15.25], [8.448, 5.386, 15.866], [8.629, 7.968, 23.31], [8.628, 10.41, 23.368], [6.86, 2.958, 19.229], [10.213, 6.931, 17.689], [3.355, 4.357, 17.533], [10.38, 2.761, 21.359], [8.58, 0.445, 17.841], [10.388, 8.236, 19.222], [3.355, 2.989, 19.295], [3.375, 9.675, 17.654], [5.13, 1.35, 21.838], [3.38, 8.012, 21.354], [1.628, 5.159, 23.364], [5.128, 5.159, 23.365], [5.114, 5.556, 18.205], [1.628, 1.349, 21.84], [8.63, 2.718, 23.313], [8.667, 4.095, 19.345], [5.033, 4.163, 19.594], [8.625, 5.159, 23.367], [6.877, 5.485, 21.551], [1.595, 6.87, 19.63], [6.882, 8.014, 21.353], [1.628, 7.968, 23.307], [6.881, 0.237, 21.55], [1.63, 10.408, 23.366], [3.447, 8.315, 19.2], [10.378, 4.013, 22.942], [5.098, 8.208, 15.556], [0.248, 9.4, 17.414], [8.597, 6.873, 19.676], [8.631, 1.35, 21.842], [10.376, 5.485, 21.553], [9.542, 7.597, 14.496], [1.405, 6.134, 16.03], [1.612, 4.112, 19.428], [0.837, 0.223, 11.994], [1.442, 1.11, 13.74], [7.24, 8.315, 15.736], [9.326, 4.196, 13.711], [6.735, 4.413, 17.752], [3.036, 10.153, 12.928], [6.852, 6.927, 17.698], [2.944, 2.684, 16.036], [3.464, 6.839, 17.757], [3.531, 6.377, 14.853], [0.18, 4.658, 15.277], [5.187, 0.326, 17.941], [5.178, 9.372, 19.432], [1.205, 2.96, 15.125], [7.164, 2.501, 14.727], [0.596, 8.192, 15.756], [7.416, 4.393, 14.472]]}, "run_times": ["melt and quench of 2 cells with the learned potential PET-MAD, 64 runs (164 atoms): 1,986 to 5,424 s each on 4 vCPUs (AMD EPYC, Intel Xeon).", "r²SCAN relaxation, 128 runs (164 atoms): 110 to 802 s each on 16 vCPUs (AMD EPYC, Intel Xeon).", "HSE06 single point, 4 runs (164 atoms): 373 to 626 s each on 16 vCPUs (AMD EPYC, Intel Xeon)."]}